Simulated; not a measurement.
{"formula": "Ho2ReB6", "space_group": "Pbam", "property": "optical response and colour of a metal", "method": {"name": "r²SCAN", "program": "our DFT code", "known_error": "In our tests on 21 metals, its reflectance near 633 nm missed the measured one by 4 percentage points in the median, but by 19 to 28 in copper, TiN and AuAl₂, and in an earlier test by 38 in VN."}, "notes": ["The spectrum is that of independent particles, without local fields or spin–orbit coupling. The free electrons' damping isn't calculated, but taken as 0.1 eV. The transitions between bands are smeared by 0.1 eV, and their lifetimes, which would smooth peaks and dips, are left out.", "A reflectance is a flat surface's at normal incidence, and the colour is that of its mirror reflection in daylight. They and ε are means over polarisations. The film is free-standing and has that mean ε, and the sunlight is AM1.5G. The sphere is far smaller than the wavelength, and a value for a range is a mean over photon energy.", "The 4f electrons of Ho are held in the core, so every transition from or to them is missing.", "The lowest plasmon is taken as the first energy at which ε₁ rises through zero with an ε₂ under 2, or under 5 if that zero is sharp. The strongest peak of energy loss can lie far higher. Over 8 eV ε₁ often grazes zero, so the plasmon can be many eV wide, and another zero could have counted. Its energy hasn't been tested against measurement.", "The remaining notes are on the crystal's structure and ground state.", "Ho is calculated as trivalent, with its 4f electrons held in the core, so their moment and levels are left out. Its PAW file is pslibrary's, regenerated with an added f projector that was set by agreement with VASP.", "The ground state's values with spin–orbit coupling are our DFT code's without it, plus the changes that VASP finds in r²SCAN, since our DFT code can't add it with our PAW files that hold 4f electrons in the core."], "structure": {"cell": {"a": 9.133, "b": 11.5, "c": 3.661}, "sites": [["Ho", "4g", 0.0574, 0.1303, 0], ["Ho", "4g", 0.1765, 0.414, 0], ["Re", "4g", 0.1383, 0.6792, 0], ["B", "4h", 0.0179, 0.2882, 0.5], ["B", "4h", 0.0531, 0.5671, 0.5], ["B", "4h", 0.1, 0.972, 0.5], ["B", "4h", 0.1306, 0.8144, 0.5], ["B", "4h", 0.2084, 0.2349, 0.5], ["B", "4h", 0.2489, 0.5815, 0.5]], "relaxed_in": "r²SCAN", "starting_structure": "a calculated one from the Materials Project"}, "values": {"unscreened_plasma_energy_of_free_electrons_eV": 2.36, "least_unscreened_plasma_energy_over_polarisations_eV": 1.32, "polarisation_of_plasmon_and_onset": "along c", "lowest_plasmon_eV": 19.44, "interband_onset_eV": null, "reflectance_percent": {"450 nm": 41, "550 nm": 41, "633 nm": 40, "650 nm": 40}, "permittivity_at_633_nm": {"ε1": 10, "ε2": 12}, "interband_ε2": {"0.5 eV": 21, "0.75 eV": 23, "1 eV": 20, "1.25 eV": 16, "1.5 eV": 12, "2 eV": 12, "3 eV": 13, "5 eV": 10}, "colour_CIELAB": {"L*": 70, "a*": -1, "b*": -1, "C*": 1}, "sunlight_absorbed_by_an_opaque_piece_percent": 56, "daylight_through_a_10_nm_film_percent": 31, "width_of_hyperbolic_range_eV": 0.0, "absorption_of_a_small_sphere_in_water_um2_per_um3": {"400 to 700 nm": 10, "700 to 1350 nm": 5.8}, "mean_interband_ε2_from_800_to_2500_nm": 18}, "ground_state": {"method": "r²SCAN", "program": "our DFT code", "energy_above_hull_meV_per_atom": 0, "magnetic_order_without_4f_moments": "none"}, "notes_on_the_results": {"notes": ["The free electrons' plasma energy is 2.36 eV (1.9 along a, 1.3 along b and 3.4 along c). The plasmon is given for light polarised along c, where the crystal conducts best. That polarisation's ε₁ first rises through zero at 0.70 eV, but with an ε₂ of 17 that is too damped to count as a plasmon. The lowest zero that is sharp, or has little loss, is the plasmon at 19.44 eV.", "For light polarised along c, the ε₂ of the transitions between bands is already over 1 at 0.3 eV, the lowest energy that is looked at, so no onset is given. A clear window, in which it stays under 1 just above the plasmon, is looked for only where the plasmon lies under 5 eV.", "At 633 nm, depending on the polarisation, it reflects 43% along a, 43% along b and 35% along c, a contrast of 8 points.", "The absorption of a small sphere of it in water has no strong, clear peak between 0.5 and 5 eV, but rises to 35 μm² per μm³ by 5 eV. The sphere's plasmon needs ε₁ near −3.5 and a small ε₂.", "From 7.46 eV to 8 eV, the highest that is looked at, ε₁ is negative for one polarisation and positive for another, and that is the widest of several such stretches. But to count as hyperbolic it has to be larger in size than ε₂ in both, and no such range is 0.05 eV wide. Within that stretch it comes nearest at 7.76 eV, where ε is 2.2 + 8.5i along a, 1.5 + 7.9i along b and −1.2 + 8.4i along c."]}, "run_times": {"this_property": ["Our DFT code, r²SCAN single point with independent-particle optics (36 atoms, 162 k-points, 299 bands, k·p interpolation between the k-points): 2.3 min on 16 vCPUs (AMD EPYC)."]}}